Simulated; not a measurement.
{"formula": "VW4Si3", "space_group": "I4/mcm", "property": "relaxed structure and formation energy", "method": {"name": "r²SCAN", "program": "our DFT code", "known_error": "On alloys and other crystals with few anions or none in our tests, it missed measured formation enthalpies by 0.05 eV per atom and volumes by 1.5% on average. Its competing phases and elements may have used any of our builds. Put on one zero, their energies agreed within 0.13 meV per atom in nine of ten, but about one magnetic run in fifty ended in another state."}, "notes": ["A learned potential took the relaxation's first steps, and DFT finished it. No distortion of lower symmetry was looked for, except any that an order of spins or orbitals brings, so the crystal may be unstable against one.", "The values with spin–orbit coupling rest on a further run, with no atom moved. All the others leave it out. In our tests on six compounds, our DFT code and VASP differed by 0.01 eV per atom on average in the coupling's effect on the formation energy.", "The hull is built from a list of measured and predicted phases of these elements, in the same method. Most of those were relaxed by a learned potential and then loosely by DFT, which in a few left the potential's cell as it was.", "In our tests the cohesive energies of 22 transition metals missed by 0.4 eV per atom on average, and a compound carries its elements' errors in proportion.", "The states at the Fermi level are averaged over about 0.1 eV.", "A label such as Si1 counts that element's sites, in the structure's order.", "The formation energy is relative to bcc V, bcc W and diamond Si.", "Our list of phases has no other structure of this formula, so none was compared."], "values": {"formation_energy_eV_per_atom": -0.3, "energy_above_hull_meV_per_atom": 0, "cohesive_energy_eV_per_atom": 6.62, "band_gap_eV": 0.0, "states_at_fermi_level_per_eV_per_atom": 0.45, "unenhanced_sommerfeld_coefficient_mJ_per_K2_per_mol_of_atoms": 1.06, "density_g_per_cm3": 13.0, "volume_Å3_per_atom": 13.91, "magnetic_order": "none", "formation_energy_with_spin_orbit_eV_per_atom": -0.279, "band_gap_with_spin_orbit_eV": 0.0, "states_at_fermi_level_with_spin_orbit_per_eV_per_atom": 0.44, "dimensions_of_bonding": 3, "is_polar": false, "nearest_neighbours_Å": {"Si–Si": 2.41, "V–V": 2.41, "V–Si": 2.52, "W–Si": 2.55}, "neighbours": {"V": "2 V at 2.41 Å, 4 Si at 2.52 Å and 8 W at 3.00 Å", "W": "6 Si at 2.55 to 2.76 Å, 7 W at 2.68 to 3.24 Å and 2 V at 3.00 Å", "Si1": "2 Si at 2.41 Å and 8 W at 2.59 Å", "Si2": "2 V at 2.52 Å and 8 W (2 at 2.55, 2 at 2.57 and 4 at 2.76 Å)"}, "lowest_mixture_of_other_formulas": [{"formula": "W2Si", "space_group": "Fddd", "share_of_atoms": 0.495, "formation_energy_eV_per_atom": -0.158, "structure_is_from": "OQMD"}, {"formula": "V5W5Si6", "space_group": "Amm2", "share_of_atoms": 0.4, "formation_energy_eV_per_atom": -0.447, "structure_is_from": "Alexandria"}, {"formula": "W3Si4", "space_group": "I4/mmm", "share_of_atoms": 0.105, "formation_energy_eV_per_atom": -0.27, "structure_is_from": "Alexandria"}], "energy_above_that_mixture_meV_per_atom": -14}, "structure": {"cell": {"a": 9.612, "c": 4.816}, "sites": [["V", "4b", 0, 0.5, 0.25], ["W", "16k", 0.0777, 0.2253, 0], ["Si", "4a", 0, 0, 0.25], ["Si", "8h", 0.1626, 0.6626, 0]], "relaxed_in": "r²SCAN", "before_relaxation": {"source": "a guess, made by putting other elements into another crystal's structure, and relaxing or resizing it with learned potentials", "space_group": "I4/mcm", "cell": {"a": 9.59, "c": 4.839}, "sites": [["V", "4b", 0, 0.5, 0.25], ["W", "16k", 0.0775, 0.2253, 0], ["Si", "4a", 0, 0, 0.25], ["Si", "8h", 0.1629, 0.6629, 0]]}}, "notes_on_the_results": {"notes": ["The relaxed crystal is itself among the listed phases, one built by analogy with a form of Ti₄VSi₃.", "No lower state came from starting with parallel or opposed spins."]}, "run_times": {"relaxation_and_ground_state": ["The learned potential PET-OMat, first guess at the structure, which DFT may not use (16 atoms): 7 s on 4 vCPUs (Intel Xeon).", "Our DFT code, r²SCAN single point, 8 runs (16 atoms): from 9 s (45 k-points, spin-polarised) to 36 s (160 k-points, spin-polarised, light settings) on 4 vCPUs, summing to 2.4 min.", "Our DFT code, r²SCAN single point, 4 runs (32 atoms, spin-polarised, light settings): from 15 s (80 k-points) to 44 s (96 k-points) on 16 vCPUs (AMD EPYC), summing to 98 s.", "Our DFT code, r²SCAN relaxation, 2 runs (16 atoms): 8 s (160 k-points, 6 steps) and 12 s (375 k-points, 4 steps) on 16 vCPUs (AMD EPYC).", "Our DFT code, r²SCAN single point with band energies (16 atoms, 192 k-points, bands at 129 k-points): 13 s on 16 vCPUs (AMD EPYC).", "Our DFT code, r²SCAN single point with density of states (16 atoms, 81 k-points, 648-point k-mesh for the density of states): 8 s on 16 vCPUs (AMD EPYC).", "Our DFT code, r²SCAN+SOC single point with density of states (16 atoms, 81 k-points, 648-point k-mesh for the density of states): 33 s on 16 vCPUs (AMD EPYC).", "Together these used 56 vCPU-minutes."]}}